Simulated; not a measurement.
{"formula": "La2CoIr3P4", "space_group": "P-4m2", "property": "electric field gradients and quadrupole couplings", "method": {"name": "r²SCAN", "program": "dft", "known_error": "In our tests on 74 crystals, none a known magnet or with a U, 83 quadrupole couplings lay typically 10% from the measured ones, but small ones can be far off, and in four salts with nearly degenerate d orbitals Fe's Mössbauer splittings were mostly 1.6 to 3 times too large."}, "notes": ["Spin–orbit coupling is left out, which can move the gradients at and beside Ir. In our tests it moved some heavy elements' by next to nothing, and Bi's in Bi₂Se₃ by over half.", "The gradients are those of the magnetic state, whose order, uneven filling of the orbitals or slight distortion can give a site a gradient or an asymmetry that the structure's symmetry forbids. An NQR line leaves out the hyperfine field of that order, which would split it.", "The remaining notes are on the crystal's structure and ground state.", "r²SCAN puts the magnetic metals Cr, Fe and Co too low in energy beside many of their compounds, so one that has been made can seem unstable, most of all where that element is among its competing phases.", "r²SCAN can give a metal moments that are too large, or that the real one lacks, and can choose the wrong order."], "caution": "Some of these results are doubtful; see the notes after them.", "values": {"sites": null}, "structure": {"cell": {"a": 4.217, "c": 9.464}, "sites": [["La", "2g", 0, 0.5, 0.2545], ["Co", "1a", 0, 0, 0], ["Ir", "1b", 0.5, 0.5, 0], ["Ir", "2g", 0, 0.5, 0.6116], ["P", "1c", 0.5, 0.5, 0.5], ["P", "1d", 0, 0, 0.5], ["P", "2g", 0, 0.5, 0.8728]], "relaxed_in": "r²SCAN", "starting_structure": "a calculated one from the Alexandria database"}, "ground_state": {"method": "r²SCAN", "program": "dft", "energy_above_hull_meV_per_atom": 29, "magnetic_order": "antiferromagnetic"}, "notes_on_the_results": {"notes": ["The gradients are for atoms at rest. Vzz is the tensor's principal value of largest size, in 10²¹ V/m², and η its asymmetry. C_Q is the size of eQVzz/h, for ¹⁹¹Ir, which has spin 3/2 and Q = +816 mb (Stone, IAEA, INDC(NDS)-0833, 2021). A site's number counts its element's sites in the structure's order. None is given as a value, since a gradient at Ir didn't settle.", "At Ir1, Vzz = −2.95 along c and η = 0, so ¹⁹¹Ir has C_Q = 58.2 MHz and its NQR line at 29.1 MHz.", "The gradient at Ir2 didn't settle, since its Vzz of about +0.45 changes by 0.42 on a coarser mesh of k-points.", "By Löwdin's projections, Ir1's d orbitals hold 8.09 electrons, and dxy + dx²−y² − (dxz + dyz)/2 − dz² is −0.19, with z along the axis of Vzz. These counts move charge from anions to cations, so they compare only between sites with like neighbours, and to about 0.03 electron. A positive imbalance makes Vzz more positive, but uneven p orbitals, which aren't counted, often outweigh it.", "Vzz at other sites: La +1.63, Co −4.07, P1 −2.81, P2 −2.81, P3 +0.58.", "At another element's site that isn't called unsure, a coarser mesh of k-points may change the gradient by up to a quarter, or by 0.04 × 10²¹ V/m² where it is small."]}, "run_times": {"this_property": ["r²SCAN single point with electric field gradients, 2 runs (20 atoms, spin-polarised, 800 eV cutoff): 2.0 min (288 k-points) and 2.3 min (576 k-points) on 16 vCPUs (AMD EPYC).", "r²SCAN single point (20 atoms, 288 k-points, spin-polarised): 71 s on 16 vCPUs (AMD EPYC).", "Together these used 88 vCPU-minutes."]}}